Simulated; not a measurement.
{"formula": "KTe3O6F", "space_group": "R-3", "property": "Bader charges", "method": {"name": "r²SCAN, with Bader's analysis of the density", "program": "our DFT code", "known_error": "In our tests on over 100 crystals, our DFT code's and VASP's mean charges of an element differed by 0.01 e in the median, and by about 0.3 e at most, in perchlorates, where our DFT code's match a calculation with all the electrons."}, "notes": ["A Bader charge is not an oxidation state: in a salt it's usually smaller, and in an alloy it also counts how the atoms share the space.", "Our own script averages the atoms' charges, and gives any maximum of the density on a bond between two like atoms of a non-metal or metalloid to those atoms.", "The values leave out spin–orbit coupling.", "The remaining notes are on the crystal's structure and ground state.", "The gap in r²SCAN is typically 20 to 30% too narrow, by our tests."], "structure": {"cell": {"a": 9.461, "c": 14.125}, "sites": [["K", "6c", 0, 0, 0.1541], ["Te", "18f", 0.018, 0.2649, 0.6291], ["O", "18f", 0.0343, 0.4749, 0.6213], ["O", "18f", 0.0363, 0.5705, 0.9204], ["F", "6c", 0, 0, 0.3431]], "relaxed_in": "r²SCAN", "starting_structure": "a measured one from the Crystallography Open Database"}, "values": {"mean_charges_e": {"K": 0.89, "Te": 2.43, "O": -1.23, "F": -0.8}, "mean_basin_volumes_Å3": {"K": 20.3, "Te": 17.8, "O": 15.8, "F": 13.6}}, "ground_state": {"method": "r²SCAN", "program": "our DFT code", "energy_above_hull_meV_per_atom": 0, "magnetic_order": "none"}, "run_times": {"this_property": ["Our DFT code, r²SCAN single point with Bader charges (22 atoms, 5×5×5 k-mesh): 12 s on 16 vCPUs (AMD EPYC)."]}}